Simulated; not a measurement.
{"material": "amorphous Ti₀.₈La₀.₂O₁.₉ on GaN", "family": "amorphous insulators on GaN and silicon carbide", "design": {"channel": "GaN", "host": "Ti", "guest": "La", "share": 0.2, "nitrogen": 0}, "what": "one cell of amorphous Ti₀.₈La₀.₂O₁.₉", "formula": "La8Ti32O76", "method": "Quenched from the melt with the learned potential PET-MAD, which also gave the vibrations, and relaxed with its cell in r²SCAN (our DFT code). The gap with vibrations is from one snapshot, so its difference from the gap at rest is noisy. A gap is at Γ. It passes over one filled level for every 20 anions, and up to as many empty ones that are spread over fewer than ten atoms. Our DFT code is version 0.2.0, and VASP is version 6.6.1, in our patched build r10. PET-MAD gives forces in two ways, as the gradient of its energy and by a quicker direct prediction, which needn't agree with it. This cell was quenched with the gradient, and the glasses in the method's own check against measurements with the direct forces. The optical permittivity is from r²SCAN in VASP.", "check_against_measurements": {"summary": "Barriers for holes were compared with 18 photoemission values from three groups, mostly of simple oxides on GaN. A change of insulator within one group's values was 0.63 eV off, against 1.03 eV for predicting no change, but among the metal oxides alone it was hardly better than predicting no change. Barriers for electrons failed the same check (1.6 eV off, no better than no change), and oxynitrides, the interface's own dipole and the other properties are unchecked.", "properties": {"barrier for holes": {"bar": "missed, with an error in a change of 0.63 eV, where 0.5 was allowed and predicting no change gives 1.03", "least_change_taken_as_resolved": "0.65 eV"}}, "failed": {"barrier for electrons": "an error in a change of 1.63 eV, against a bar of 0.50 and 1.60 for predicting no change"}}, "known_limit": "Against 12 measured cases on GaN and SiC, ten of this method's conduction edges were within about 0.8 eV, as often high as low. MgO's was about 3 eV too low, and that of an oxide of Al and Ti 1.5 eV too high. So a change in the barrier for electrons between insulators was no better than predicting none.", "caveats": ["By our own rule, a cell is partly crystallised if its cations' strongest Bragg peak is over half a perfect crystal's. Glassy ones have 0.15 to 0.4 of it, and some lie between.", "The hybrid's gaps of these glasses can miss those of real films by about 2 eV either way. Silica's is 9.9 eV against a measured 8.9 (Afanas'ev and Stesmans, 2000), and MgO's barriers on GaN are 2.3 eV for holes and 0.1 for electrons, against a measured 1.2 and 2.8 (Supardan and colleagues, 2019)."], "quench_ps": 14.4, "partly_crystallised": false, "density_g_cm3": 4.112, "optical_permittivity_zz": 4.639, "gap_ev": {"r2scan": 3.36, "hse06": 4.529, "dielectric_dependent_pbe0": 4.973, "dielectric_dependent_pbe0_with_vibrations": 4.725}, "cations": {"La": {"anions_around": 8.5, "median_bond_angstrom": 2.556}, "Ti": {"anions_around": 5.281, "median_bond_angstrom": 1.904}}, "largest_force_left_ev_angstrom": 0.032, "structure_from_learned_potential": {"lattice_angstrom": [[11.659, 0.0, 0.0], [0.0, 11.659, 0.0], [0.0, 0.0, 11.659]], "sites_fractional": [["O", 0.757, 0.0561, 0.8189], ["La", 0.108, 0.7874, 0.219], ["O", 0.2189, 0.9862, 0.5531], ["O", 0.3322, 0.3105, 0.5876], ["Ti", 0.9382, 0.6409, 0.4566], ["O", 0.981, 0.1755, 0.4202], ["Ti", 0.6948, 0.66, 0.8653], ["O", 0.103, 0.5496, 0.4729], ["Ti", 0.3414, 0.4049, 0.7344], ["O", 0.485, 0.9746, 0.8238], ["O", 0.9817, 0.5789, 0.2681], ["Ti", 0.8177, 0.7344, 0.1131], ["O", 0.6501, 0.3476, 0.8408], ["Ti", 0.5545, 0.1193, 0.5305], ["O", 0.9255, 0.8459, 0.1736], ["O", 0.4203, 0.8397, 0.5157], ["Ti", 0.9506, 0.7738, 0.7343], ["Ti", 0.1766, 0.8587, 0.9265], ["O", 0.8129, 0.9878, 0.0327], ["Ti", 0.3951, 0.6519, 0.8488], ["O", 0.787, 0.6843, 0.4726], ["O", 0.0394, 0.4007, 0.6515], ["O", 0.7656, 0.6161, 0.2019], ["O", 0.0596, 0.6046, 0.7998], ["O", 0.8704, 0.4776, 0.4138], ["Ti", 0.754, 0.3794, 0.4541], ["O", 0.7103, 0.7555, 0.0027], ["O", 0.7925, 0.3661, 0.6185], ["Ti", 0.1111, 0.5058, 0.3201], ["O", 0.5922, 0.1349, 0.981], ["O", 0.3395, 0.4057, 0.1136], ["Ti", 0.0912, 0.5445, 0.6514], ["O", 0.2544, 0.8076, 0.3767], ["O", 0.1162, 0.2113, 0.928], ["O", 0.1281, 0.3641, 0.2734], ["O", 0.8605, 0.3167, 0.25], ["O", 0.244, 0.5151, 0.6641], ["Ti", 0.8201, 0.9688, 0.1906], ["Ti", 0.2894, 0.0323, 0.1251], ["O", 0.2315, 0.9929, 0.8593], ["O", 0.3412, 0.0189, 0.268], ["Ti", 0.0971, 0.1125, 0.3244], ["Ti", 0.231, 0.1575, 0.8546], ["O", 0.891, 0.4437, 0.0797], ["La", 0.3332, 0.2784, 0.2832], ["La", 0.3415, 0.6511, 0.512], ["Ti", 0.1496, 0.8614, 0.4821], ["O", 0.9253, 0.663, 0.0248], ["O", 0.627, 0.4553, 0.5087], ["O", 0.149, 0.7117, 0.0258], ["O", 0.4094, 0.6831, 0.6976], ["La", 0.3588, 0.8942, 0.6959], ["O", 0.8471, 0.2308, 0.9849], ["O", 0.1844, 0.7608, 0.5942], ["Ti", 0.6656, 0.2704, 0.2142], ["La", 0.0267, 0.2768, 0.0921], ["O", 0.216, 0.1778, 0.4222], ["O", 0.9661, 0.112, 0.2123], ["O", 0.2904, 0.7759, 0.8598], ["O", 0.6747, 0.5632, 0.7152], ["La", 0.5277, 0.7519, 0.1071], ["Ti", 0.7903, 0.3923, 0.9676], ["O", 0.1896, 0.1535, 0.1837], ["Ti", 0.4719, 0.0361, 0.9566], ["Ti", 0.918, 0.3188, 0.7048], ["O", 0.6424, 0.784, 0.6164], ["O", 0.1835, 0.9254, 0.0828], ["O", 0.3489, 0.1357, 0.0019], ["O", 0.9655, 0.6541, 0.6128], ["O", 0.4941, 0.8216, 0.2943], ["O", 0.6824, 0.4298, 0.3], ["O", 0.1309, 0.4864, 0.0222], ["O", 0.8897, 0.3877, 0.8381], ["Ti", 0.2678, 0.1445, 0.5696], ["Ti", 0.8602, 0.1638, 0.3288], ["O", 0.4786, 0.2304, 0.4302], ["O", 0.9032, 0.904, 0.6603], ["O", 0.6743, 0.3496, 0.0762], ["O", 0.5855, 0.2623, 0.6149], ["O", 0.723, 0.2333, 0.4018], ["Ti", 0.7516, 0.1096, 0.9677], ["O", 0.4822, 0.4418, 0.6749], ["Ti", 0.6618, 0.6473, 0.5735], ["La", 0.4852, 0.3286, 0.9921], ["O", 0.3682, 0.6416, 0.0322], ["Ti", 0.0538, 0.6089, 0.9589], ["O", 0.418, 0.0864, 0.6041], ["Ti", 0.8161, 0.0385, 0.6803], ["O", 0.7133, 0.8562, 0.2074], ["O", 0.5337, 0.0119, 0.4144], ["O", 0.4266, 0.9352, 0.0662], ["O", 0.3451, 0.2773, 0.8273], ["Ti", 0.2696, 0.5408, 0.0922], ["O", 0.1897, 0.1649, 0.6992], ["O", 0.0455, 0.8337, 0.848], ["Ti", 0.8447, 0.4801, 0.2359], ["O", 0.2214, 0.5895, 0.2417], ["O", 0.5524, 0.6506, 0.4501], ["O", 0.9086, 0.1646, 0.6802], ["O", 0.6928, 0.0421, 0.5778], ["Ti", 0.5548, 0.5289, 0.3455], ["O", 0.8157, 0.007, 0.3506], ["O", 0.5092, 0.5841, 0.218], ["La", 0.6792, 0.8742, 0.4242], ["O", 0.5394, 0.6943, 0.888], ["O", 0.0978, 0.9649, 0.3479], ["Ti", 0.4067, 0.9092, 0.3745], ["O", 0.7213, 0.5355, 0.9432], ["O", 0.3715, 0.4942, 0.8655], ["O", 0.5142, 0.2574, 0.1935], ["Ti", 0.6441, 0.3979, 0.7004], ["O", 0.0159, 0.7681, 0.4157], ["O", 0.4216, 0.4548, 0.4048], ["Ti", 0.4726, 0.3518, 0.527], ["O", 0.7331, 0.1324, 0.1863], ["O", 0.8241, 0.729, 0.7993]]}, "structure_after_r2scan": {"lattice_angstrom": [[11.543, -0.493, 0.015], [-0.493, 11.837, -0.091], [0.015, -0.091, 11.426]], "sites_fractional": [["O", 0.7569, 0.0426, 0.8281], ["La", 0.0887, 0.7887, 0.201], ["O", 0.2739, 0.9894, 0.5057], ["O", 0.3213, 0.3265, 0.5872], ["Ti", 0.9503, 0.6315, 0.4633], ["O", 0.9657, 0.1738, 0.4192], ["Ti", 0.7139, 0.6572, 0.8714], ["O", 0.1074, 0.5466, 0.4845], ["Ti", 0.3332, 0.4121, 0.7352], ["O", 0.5068, 0.9297, 0.8407], ["O", 0.9861, 0.5668, 0.2843], ["Ti", 0.8065, 0.7224, 0.1503], ["O", 0.6526, 0.3524, 0.8445], ["Ti", 0.566, 0.1323, 0.5287], ["O", 0.9123, 0.8612, 0.1702], ["O", 0.4406, 0.8398, 0.4933], ["Ti", 0.9533, 0.7911, 0.7215], ["Ti", 0.1924, 0.8447, 0.9167], ["O", 0.7278, 0.9633, 0.0472], ["Ti", 0.4087, 0.6534, 0.8303], ["O", 0.8052, 0.6748, 0.4894], ["O", 0.0494, 0.3942, 0.6604], ["O", 0.7539, 0.5956, 0.2432], ["O", 0.0481, 0.5756, 0.8257], ["O", 0.8646, 0.4638, 0.4241], ["Ti", 0.7356, 0.3731, 0.4697], ["O", 0.7175, 0.7245, 0.0257], ["O", 0.8003, 0.3807, 0.6349], ["Ti", 0.1163, 0.4999, 0.3283], ["O", 0.5672, 0.1391, 0.9561], ["O", 0.3507, 0.4116, 0.1146], ["Ti", 0.093, 0.5429, 0.6713], ["O", 0.2538, 0.8152, 0.3517], ["O", 0.1015, 0.1745, 0.9182], ["O", 0.1232, 0.3608, 0.2756], ["O", 0.8533, 0.3087, 0.248], ["O", 0.2472, 0.5317, 0.6827], ["Ti", 0.8026, 0.9652, 0.1905], ["Ti", 0.2738, 0.0471, 0.1175], ["O", 0.2829, 0.9936, 0.8525], ["O", 0.3365, 0.0436, 0.2606], ["Ti", 0.0813, 0.1117, 0.3273], ["Ti", 0.2281, 0.1485, 0.8473], ["O", 0.904, 0.4427, 0.0817], ["La", 0.3247, 0.2841, 0.2826], ["La", 0.349, 0.6606, 0.4795], ["Ti", 0.1634, 0.8666, 0.4665], ["O", 0.9378, 0.6636, 0.0857], ["O", 0.6332, 0.4771, 0.5158], ["O", 0.1377, 0.7168, 0.0061], ["O", 0.432, 0.6807, 0.6772], ["La", 0.3811, 0.8942, 0.6784], ["O", 0.8237, 0.2178, 0.995], ["O", 0.2099, 0.7789, 0.5812], ["Ti", 0.6504, 0.2626, 0.2161], ["La", 0.015, 0.2637, 0.0818], ["O", 0.2034, 0.1773, 0.4226], ["O", 0.9394, 0.1015, 0.2067], ["O", 0.3036, 0.7703, 0.8436], ["O", 0.6837, 0.5721, 0.7201], ["La", 0.5301, 0.7868, 0.0857], ["Ti", 0.7905, 0.3861, 0.969], ["O", 0.1678, 0.1528, 0.182], ["Ti", 0.4419, 0.0243, 0.931], ["Ti", 0.9189, 0.3154, 0.7111], ["O", 0.66, 0.7896, 0.6192], ["O", 0.1726, 0.9286, 0.0667], ["O", 0.334, 0.149, 0.0017], ["O", 0.9855, 0.6596, 0.6265], ["O", 0.4783, 0.8508, 0.2707], ["O", 0.674, 0.4091, 0.3089], ["O", 0.1395, 0.4952, 0.0465], ["O", 0.9124, 0.3609, 0.8588], ["Ti", 0.2948, 0.1506, 0.5545], ["Ti", 0.8413, 0.161, 0.3286], ["O", 0.4429, 0.2282, 0.4455], ["O", 0.9031, 0.9132, 0.6517], ["O", 0.6736, 0.3551, 0.0821], ["O", 0.6045, 0.288, 0.5886], ["O", 0.7048, 0.2235, 0.4042], ["Ti", 0.7173, 0.0987, 0.9745], ["O", 0.4869, 0.4336, 0.6818], ["Ti", 0.6685, 0.6521, 0.5751], ["La", 0.4785, 0.3236, 0.9867], ["O", 0.366, 0.6569, 0.0329], ["Ti", 0.0363, 0.5867, 0.9845], ["O", 0.4423, 0.1004, 0.6268], ["Ti", 0.8101, 0.0345, 0.6841], ["O", 0.708, 0.8271, 0.2296], ["O", 0.5276, 0.0316, 0.4096], ["O", 0.4058, 0.9477, 0.0602], ["O", 0.3191, 0.2879, 0.8296], ["Ti", 0.2883, 0.5445, 0.1073], ["O", 0.2075, 0.1351, 0.683], ["O", 0.0747, 0.8454, 0.8143], ["Ti", 0.8442, 0.4645, 0.246], ["O", 0.2413, 0.5857, 0.2637], ["O", 0.5717, 0.6636, 0.435], ["O", 0.9016, 0.1649, 0.6755], ["O", 0.6836, 0.0465, 0.5855], ["Ti", 0.5859, 0.5491, 0.3214], ["O", 0.7867, 0.008, 0.349], ["O", 0.5171, 0.6001, 0.206], ["La", 0.6458, 0.8731, 0.4293], ["O", 0.5559, 0.6881, 0.8835], ["O", 0.0859, 0.9664, 0.3508], ["Ti", 0.3959, 0.9339, 0.3598], ["O", 0.7693, 0.5337, 0.9283], ["O", 0.3869, 0.4997, 0.865], ["O", 0.499, 0.2486, 0.1872], ["Ti", 0.6498, 0.4125, 0.7052], ["O", 0.0267, 0.7594, 0.4115], ["O", 0.4397, 0.4579, 0.3965], ["Ti", 0.471, 0.3668, 0.5228], ["O", 0.7098, 0.1296, 0.1838], ["O", 0.8382, 0.7468, 0.8161]]}, "run_times": ["r²SCAN and HSE06 on the channel's crystal in our DFT code (4 atoms): 11 s on 16 vCPUs (Intel Xeon).", "melt and quench of the insulator on the channel with PET-MAD, 10 runs (293 atoms): 932 to 1,775 s each on 16 vCPUs (AMD EPYC).", "r²SCAN relaxation of the stack in our DFT code, 10 runs (383 atoms): 616 to 1,020 s each on 16 vCPUs (AMD EPYC, Intel Xeon).", "melt, quench and vibrations of the glass with PET-MAD, on its energy's gradient, 6 runs (116 atoms): 4,289 to 5,906 s each on 4 vCPUs (AMD EPYC).", "r²SCAN relaxation of the glass in our DFT code, 6 runs (116 atoms): 348 to 1,208 s each on 16 vCPUs (AMD EPYC, Intel Xeon).", "levels of the glass in our DFT code, once with HSE06 and twice with dielectric-dependent PBE0, 6 runs (116 atoms): 371 to 544 s each on 16 vCPUs (AMD EPYC)."]}